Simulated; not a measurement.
{"formula": "Pd2AuF6", "space_group": "C2/m", "property": "magnetic ground state among collinear orders", "method": {"name": "r²SCAN+rVV10", "program": "dft", "known_error": "On insulators without a U in our tests, it told rightly whether a magnet has a net moment or is an antiferromagnet in 124 of 135, missed measured ordered moments by 0.4 μB on average, and gave an order to 9 of 22 that really have none. Its competing phases and elements may have used any of our builds. Put on one zero, their energies agreed within 0.13 meV per atom in nine of ten, but about one magnetic run in fifty ended in another state."}, "notes": ["The moments are spins alone, and a site's is that within a sphere whose radius is about 0.4 of its atom's shortest bond.", "A label such as F2 counts that element's sites, in the structure's order.", "The values with spin–orbit coupling rest on a further run, with no atom moved and the spins started along c. All the others leave it out.", "Without a U, the gap in r²SCAN+rVV10 of a compound with moments on an open d shell can be several times too narrow."], "caution": "Some of these results are doubtful; see the notes after them.", "values": {"magnetic_order": "antiferromagnetic", "kind_of_order_is_decided_in_this_method": true, "net_moment_μB_per_formula_unit": 0.0, "site_moments_μB": {"Pd": [0.05, -0.05], "Au": [0.51, -0.51], "F2": [0.08, -0.08]}, "with_spin_orbit": {"sizes_of_spin_moments_μB": {"Au": 0.5}}, "without_it_on_the_same_k_points": {"sizes_of_spin_moments_μB": {"Au": 0.51}}, "list_of_orders": [{"order": "the ground state's order (spins opposed in all of the Au–Au pairs at 3.29 Å and none at 6.83 Å)", "energy_meV_per_magnetic_atom": -2.4}, {"order": "parallel spins", "energy_meV_per_magnetic_atom": 0}, {"order": "spins opposed in half of the Au–Au pairs at 3.29 Å and half at 6.83 Å", "energy_meV_per_magnetic_atom": 1.3}, {"order": "spins opposed in all of the Au–Au pairs at 3.29 Å and all at 6.83 Å", "energy_meV_per_magnetic_atom": 3.4}]}, "structure": {"cell": {"a": 12.371, "b": 6.84, "c": 3.285, "beta": 97.75}, "sites": [["Pd", "4e", 0.25, 0.25, 0], ["Au", "2c", 0, 0, 0.5], ["F", "4i", 0.2397, 0, 0.3027], ["F", "8j", 0.0939, 0.2313, 0.7862]], "relaxed_in": "r²SCAN+rVV10", "starting_structure": "a calculated one from the Alexandria database"}, "ground_state": {"method": "r²SCAN+rVV10", "program": "dft", "energy_above_hull_meV_per_atom": 150}, "notes_on_the_results": {"notes": ["By their coarse meshes of k-points, the list's energies can be several meV off.", "Spins are opposed in all of the Au–Au pairs at 3.29 Å.", "This is the lowest state found from 14 collinear starts. The list's distances and energies, per Au, are from rougher runs with fewer k-points, on the structure relaxed from parallel spins. With the two compared states relaxed and with the full k-points, this state lies 2.4 meV per Au below parallel spins. The list leaves out further states, from +3.9 up."]}}